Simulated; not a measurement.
{"formula": "Sc4HfPt5", "space_group": "P4/mmm", "property": "relaxed structure and formation energy", "method": {"name": "r²SCAN", "program": "our DFT code", "known_error": "On alloys and other crystals with few anions or none in our tests, it missed measured formation enthalpies by 0.05 eV per atom and volumes by 1.5% on average. Its competing phases and elements may have used any of our builds. Put on one zero, their energies agreed within 0.13 meV per atom in nine of ten, but about one magnetic run in fifty ended in another state."}, "notes": ["A learned potential took the relaxation's first steps, and DFT finished it. No distortion of lower symmetry was looked for, except any that an order of spins or orbitals brings, so the crystal may be unstable against one.", "The values with spin–orbit coupling rest on a further run, with no atom moved. All the others leave it out. In our tests on six compounds, our DFT code and VASP differed by 0.01 eV per atom on average in the coupling's effect on the formation energy.", "The hull is built from a list of measured and predicted phases of these elements, in the same method. Most of those were relaxed by a learned potential and then loosely by DFT, which in a few left the potential's cell as it was.", "In our tests the cohesive energies of 22 transition metals missed by 0.4 eV per atom on average, and a compound carries its elements' errors in proportion.", "The states at the Fermi level are averaged over about 0.1 eV.", "A label such as Sc1 counts that element's sites, in the structure's order.", "The formation energy is relative to hcp Sc (ferromagnetic in r²SCAN, unlike the real metal; the moments lower that metal by about 40 meV per Sc atom), hcp Hf and fcc Pt.", "Our list of phases has no other structure of this formula, so none was compared."], "structure": {"cell": {"a": 3.292, "c": 16.521}, "sites": [["Sc", "2g", 0, 0, 0.2028], ["Sc", "2g", 0, 0, 0.4007], ["Hf", "1a", 0, 0, 0], ["Pt", "1d", 0.5, 0.5, 0.5], ["Pt", "2h", 0.5, 0.5, 0.0963], ["Pt", "2h", 0.5, 0.5, 0.3008]], "relaxed_in": "r²SCAN", "before_relaxation": {"source": "a calculated one from the Alexandria database", "space_group": "P4/mmm", "cell": {"a": 3.254, "c": 17.075}, "sites": [["Sc", "2g", 0, 0, 0.2023], ["Sc", "2g", 0, 0, 0.4005], ["Hf", "1a", 0, 0, 0], ["Pt", "1d", 0.5, 0.5, 0.5], ["Pt", "2h", 0.5, 0.5, 0.0987], ["Pt", "2h", 0.5, 0.5, 0.3018]]}}, "values": {"formation_energy_eV_per_atom": -1.245, "energy_above_hull_meV_per_atom": 55, "cohesive_energy_eV_per_atom": 6.33, "band_gap_eV": 0.0, "states_at_fermi_level_per_eV_per_atom": 0.65, "unenhanced_sommerfeld_coefficient_mJ_per_K2_per_mol_of_atoms": 1.53, "density_g_per_cm3": 12.37, "volume_Å3_per_atom": 17.9, "magnetic_order": "none", "formation_energy_with_spin_orbit_eV_per_atom": -1.223, "band_gap_with_spin_orbit_eV": 0.0, "states_at_fermi_level_with_spin_orbit_per_eV_per_atom": 0.62, "dimensions_of_bonding": 3, "is_polar": false, "nearest_neighbours_Å": {"Hf–Pt": 2.82, "Sc–Pt": 2.83}, "neighbours": {"Sc1": "8 Pt (4 at 2.83 and 4 at 2.92 Å), 5 Sc (1 at 3.27 and 4 at 3.29 Å) and 1 Hf at 3.35 Å", "Sc2": "8 Pt at 2.85 Å and 6 Sc (1 at 3.27, 1 at 3.28 and 4 at 3.29 Å)", "Hf": "8 Pt at 2.82 Å, 4 Hf at 3.29 Å and 2 Sc at 3.35 Å", "Pt1": "8 Sc at 2.85 Å and 6 Pt at 3.29 Å", "Pt2": "4 Hf at 2.82 Å, 4 Sc at 2.92 Å and 6 Pt (1 at 3.18, 4 at 3.29 and 1 at 3.38 Å)", "Pt3": "8 Sc (4 at 2.83 and 4 at 2.85 Å) and 6 Pt (5 at 3.29 and 1 at 3.38 Å)"}, "lowest_mixture_of_other_formulas": [{"formula": "ScPt", "space_group": "Cmcm", "share_of_atoms": 0.8, "formation_energy_eV_per_atom": -1.32, "structure_is_from": "OQMD"}, {"formula": "HfPt", "space_group": "Cmcm", "share_of_atoms": 0.2, "formation_energy_eV_per_atom": -1.221, "structure_is_from": "the Materials Project"}], "energy_above_that_mixture_meV_per_atom": 55}, "notes_on_the_results": {"notes": ["The ScPt in the mixture lies 15 meV per atom below a measured form, which is in space group Pm-3m (COD 1523662).", "No lower state came from starting with parallel spins."]}, "run_times": {"relaxation_and_ground_state": ["The learned potential PET-MAD, first guess at the structure, which DFT may not use (10 atoms): 9 s on 4 vCPUs (Intel Xeon).", "Our DFT code, r²SCAN single point, 5 runs (10 atoms): from 11 s (256 k-points, light settings) to 22 s (256 k-points, spin-polarised, light settings) on 4 vCPUs (AMD EPYC), summing to 87 s.", "Our DFT code, r²SCAN relaxation, 2 runs (10 atoms): 11 s (256 k-points, 5 steps) and 14 s (484 k-points, 4 steps) on 16 vCPUs (AMD EPYC).", "Our DFT code, r²SCAN single point with band energies (10 atoms, 288 k-points, bands at 141 k-points): 11 s on 16 vCPUs (AMD EPYC).", "Our DFT code, r²SCAN single point with density of states (10 atoms, 98 k-points, 784-point k-mesh for the density of states): 21 s on 4 vCPUs (AMD EPYC).", "Our DFT code, r²SCAN+SOC single point with density of states (10 atoms, 98 k-points, 784-point k-mesh for the density of states): 21 s on 16 vCPUs (AMD EPYC).", "Together these used 23 vCPU-minutes."]}}